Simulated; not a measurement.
{"formula": "CaUMo4O16", "space_group": "P2/c", "property": "elastic stiffness", "method": {"name": "r²SCAN, from the stresses under strains of about 1% with the atoms relaxed, at 0 K", "program": "dft", "known_error": "In our tests of r²SCAN on semiconductors and insulators without moments, the bulk modulus was typically 6% from the measured one (167 crystals), and the shear modulus 4%, mostly too high (57)."}, "notes": ["The constants are the independent ones, in Voigt's notation, with x along a and y in the plane of a and b.", "The first three moduli are a polycrystal's, as Hill's means of Reuss's and Voigt's bounds, and they give the sound speeds and the Debye temperature. The hydrostatic bulk modulus is a single crystal's, in the limit of zero pressure. The minimum conductivity is Cahill's estimate of what vibrations alone would carry in the same solid fully disordered, at high temperature, and isn't the crystal's.", "An elastically stable crystal can still have unstable vibrations.", "The values leave out spin–orbit coupling.", "The remaining notes are on the crystal's structure and ground state.", "Where empty 5f levels set the gap, that in r²SCAN can be far narrower than a hybrid functional's, and we haven't tested it against measurement.", "With spin–orbit coupling a gap in r²SCAN is usually too narrow, so it needn't be nearer the real one than the gap without."], "caution": "Some of these results are doubtful; see the notes after them.", "structure": {"cell": {"a": 8.24, "b": 6.687, "c": 14.043, "beta": 125.47}, "sites": [["Ca", "2e", 0, 0.2005, 0.25], ["U", "2f", 0.5, 0.2015, 0.25], ["Mo", "4g", 0.1998, 0.3297, 0.9036], ["Mo", "4g", 0.2972, 0.3302, 0.5927], ["O", "2e", 0, 0.5655, 0.25], ["O", "2f", 0.5, 0.5603, 0.25], ["O", "4g", 0.0949, 0.3443, 0.5979], ["O", "4g", 0.136, 0.0816, 0.8754], ["O", "4g", 0.1866, 0.3515, 0.4376], ["O", "4g", 0.2836, 0.2007, 0.2523], ["O", "4g", 0.3132, 0.3507, 0.0661], ["O", "4g", 0.371, 0.0783, 0.6277], ["O", "4g", 0.4065, 0.3477, 0.9026]], "relaxed_in": "r²SCAN", "starting_structure": "a measured one from the Crystallography Open Database"}, "values": {"bulk_modulus_GPa": 82.5, "shear_modulus_GPa": 37.4, "young_modulus_GPa": 97.6, "poisson_ratio": 0.3, "elastically_stable": true, "elastic_constants_GPa": {"C11": 117, "C12": 27.4, "C13": 32.7, "C22": 162, "C23": 86.1, "C33": 219, "C44": 55.2, "C55": 31.0, "C66": 14.0, "C15": -0.2, "C25": -2.3, "C35": 5.5, "C46": 0.8}, "density_g_per_cm3": 4.84, "hydrostatic_bulk_modulus_GPa": 77.2, "bulk_modulus_bounds_GPa": [77.2, 87.9], "shear_modulus_bounds_GPa": [31.4, 43.5], "universal_anisotropy_index": 2.1, "bulk_over_shear_modulus": 2.2, "young_moduli_along_x_y_z_GPa": [111, 126, 169], "linear_compressibilities_along_x_y_z_per_TPa": [7.05, 3.92, 1.97], "longitudinal_sound_speed_km_per_s": 5.23, "transverse_sound_speed_km_per_s": 2.78, "mean_sound_speed_km_per_s": 3.11, "debye_temperature_K": 381, "minimum_lattice_thermal_conductivity_W_per_m_K": 1.0}, "ground_state": {"method": "r²SCAN", "program": "dft", "energy_above_hull_meV_per_atom": 0, "magnetic_order": "none"}, "notes_on_the_results": {"notes": ["The crystal is so anisotropic that its polycrystal's shear modulus, and what follows from that, is only a rough guide.", "The remaining notes are on the crystal's structure and ground state.", "The ground state's band edges weren't searched for again with spin–orbit coupling, so its gap with that may be too wide."]}, "run_times": {"this_property": ["r²SCAN relaxation in a fixed cell for the elastic constants, 9 runs (44 atoms, 36 k-points): from 26 s (4 steps) to 2.1 min (7 steps) on 16 vCPUs, summing to 11 min."]}}